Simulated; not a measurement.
{"formula": "RbK2P", "space_group": "Fm-3m", "property": "effective masses", "method": {"name": "r²SCAN+rVV10 without spin–orbit coupling or phonons, as the bare bands' conductivity masses, averaged over each edge's carriers at 300 K", "program": "The DFT code and BoltzTraP2 26.3.1", "known_error": "In our tests against HSE06 with spin–orbit coupling, r²SCAN's mean masses were 8% off for the electrons of 12 semiconductors and 13% off for the holes of nine, which were mostly too light."}, "notes": ["The distance to the next band is the least at one k-point, among the states within 0.1 eV of the edge.", "Spin–orbit coupling splits a degenerate valence top, and in our tests on nine cubic crystals made the holes' density-of-states mass 1.8 times lighter.", "The remaining notes are on the crystal's structure and ground state.", "The gap in r²SCAN+rVV10 is typically 20 to 30% too narrow, by our tests."], "structure": {"cell": {"a": 7.912}, "sites": [["Rb", "4a", 0, 0, 0], ["K", "8c", 0.25, 0.25, 0.25], ["P", "4b", 0.5, 0.5, 0.5]], "relaxed_in": "r²SCAN+rVV10", "starting_structure": "a calculated one from the Alexandria database"}, "values": {"electron_mass_mₑ": 0.21, "electron_density_of_states_mass_mₑ": 0.2, "effective_density_of_conduction_states_at_300_K_per_cm3": 2.3e+18, "conduction_bottom_at": "Γ", "distance_to_the_next_conduction_band_eV": 1.2, "hole_mass_mₑ": 1.6, "hole_density_of_states_mass_mₑ": 9.4, "effective_density_of_valence_states_at_300_K_per_cm3": 7.2e+20, "valence_top_at": "X", "distance_to_the_next_valence_band_eV": 0.0}, "ground_state": {"method": "r²SCAN+rVV10", "program": "dft", "energy_above_hull_meV_per_atom": 4, "magnetic_order": "none"}, "notes_on_the_results": {"notes": ["Two bands meet at the valence top, to within 5 meV.", "The remaining notes are on the crystal's structure and ground state.", "An estimate puts this formula's other structure higher. It rests on a stored DFT result in the DFT code's r²SCAN, shifted by a fit to the scale of the DFT code's r²SCAN+rVV10. Only the shift depends on a structure that a learned potential relaxed."]}, "run_times": {"this_property": ["r²SCAN+rVV10 single point with band energies, 7 runs (4 atoms, 4×4×4 k-mesh): from 3 s (bands at 22 k-points) to 7 s (bands at 320 k-points) on 4 vCPUs (AMD EPYC), summing to 33 s.", "BoltzTraP2, band interpolation and Boltzmann transport (4 atoms, 4 bands, 488 irreducible k-points): 14 s on 4 vCPUs (Intel Xeon).", "Together these used 3.1 vCPU-minutes."]}}